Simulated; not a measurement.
{"formula": "LaCoIrP2", "space_group": "I-4m2", "property": "Mössbauer parameters", "of": {"nucleus": "193Ir"}, "method": {"name": "r²SCAN", "program": "dft", "known_error": "These runs use the DFT code's usual PAW data, as the ground state did."}, "notes": ["The hyperfine field rests on the calculated magnetic order, leaves out its orbital and dipolar parts, which can be as large, and isn't given as a value. It has hardly been tested at this nucleus, and may be several times off.", "Spin–orbit coupling is left out, which can move the gradients at and beside Ir. In our tests it moved some heavy elements' by next to nothing, and Bi's in Bi₂Se₃ by over half.", "The gradients are those of the magnetic state, whose order, uneven filling of the orbitals or slight distortion can give a site a gradient or an asymmetry that the structure's symmetry forbids.", "The remaining notes are on the crystal's structure and ground state.", "r²SCAN puts the magnetic metals Cr, Fe and Co too low in energy beside many of their compounds, so one that has been made can seem unstable, most of all where that element is among its competing phases."], "caution": "The crystal's structure or ground state is in some doubt; see the notes after the results.", "structure": {"cell": {"a": 3.816, "c": 11.749}, "sites": [["La", "2a", 0, 0, 0], ["Co", "2c", 0, 0.5, 0.25], ["Ir", "2d", 0, 0.5, 0.75], ["P", "4e", 0, 0, 0.3584]], "relaxed_in": "r²SCAN", "starting_structure": "a calculated one from the Alexandria database"}, "values": {"sites": {"Ir": {"isomer_shift_mm_per_s": 0.19, "quadrupole_splitting_mm_per_s": 0.47, "Vzz_1e21_V_per_m2": 3.0, "asymmetry": 0.15, "Vzz_axis": "along c", "contact_hyperfine_field_T": null}}}, "ground_state": {"method": "r²SCAN", "program": "dft", "energy_above_hull_meV_per_atom": 70, "magnetic_order": "antiferromagnetic", "kind_of_order_is_decided_in_this_method": false}, "notes_on_the_results": {"notes": ["The parameters are for atoms at rest. Velocities are for the γ ray of 73 keV. The splitting has the sign of eQVzz, for the ground level's tabulated quadrupole moment Q of +751 mb (Stone, IAEA, INDC(NDS)-0833, 2021).", "At Ir the calculation gives a contact hyperfine field of size 1.7 T.", "By Löwdin's projections in the DFT code, Ir's d orbitals hold 8.04 electrons, and dxy + dx²−y² − (dxz + dyz)/2 − dz² is −0.08, with z along the axis of Vzz. These counts move charge from anions to cations, so they compare only between sites with like neighbours, and to about 0.03 electron. A positive imbalance makes Vzz more positive, but uneven p orbitals, which aren't counted, often outweigh it.", "The isomer shift is against Ir metal, from the density at the nucleus by a straight line that is fitted to the measured shifts of 7 sites. So few sites make the known error itself unsure, and five of them are complex ions, which we calculated in salts of our own choice.", "The remaining notes are on the crystal's structure and ground state.", "The magnetic order is undecided, since the lowest states are too close to rank with confidence. Only some starts reach its moments, and DFT often gives such a metal moments that the real one lacks, so this one's may not be real."]}, "run_times": {"this_property": ["r²SCAN single point with electric field gradients (10 atoms, 2,880 k-points, spin-polarised): 12 min on 16 vCPUs (Intel Xeon).", "r²SCAN single point with electric field gradients on a coarser k-mesh as a check (10 atoms, 1,152 k-points, spin-polarised): 4.2 min on 16 vCPUs (Intel Xeon).", "r²SCAN single point (10 atoms, 588 k-points, spin-polarised): 62 s on 16 vCPUs (AMD EPYC).", "Together these used 4.5 vCPU-hours."]}}